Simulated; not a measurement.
{"formula": "AlO(OH)", "space_group": "Pmn2_1", "property": "the elastic constants, and the bulk, shear and Young's moduli", "method": {"name": "small strains, starting from the crystal as relaxed in revPBE", "program": "our DFT code", "run_in": "revPBE", "as_run": ["Our DFT code strained the relaxed crystal, in revPBE."], "by_quantity": ["bulk modulus: revPBE, Hill's mean"], "in_general": "The cell is strained slightly along each independent direction, its atoms are relaxed, and the elastic constants are read from the stresses, in the ground state's own method and magnetic order. The moduli are Hill's means for a dense polycrystal at 0 K. They say how a perfect crystal gives at first, and nothing of when it yields or breaks. Our DFT code, VASP or ABINIT gives the forces and stresses, and our own scripts fit the constants to them. Outside our DFT code they also relax the atoms, and they correct VASP's stress for its cutoff."}, "notes": ["Our DFT code strained the relaxed crystal, in revPBE."], "structure": {"cell": {"a": 2.877, "b": 4.313, "c": 4.818}, "sites": [["Al", "2a", 0, 0.2191, 0], ["O", "2a", 0, 0, 0.3402], ["O", "2a", 0, 0.5046, 0.6412], ["H", "2a", 0, 0.3143, 0.5163]], "relaxed_in": "revPBE", "starting_structure": "a measured one from the Crystallography Open Database"}, "values": {"bulk_modulus_in_GPa": 131, "shear_modulus_in_GPa": 117, "Young's_modulus_in_GPa": 271}, "notes_on_the_results": {"notes": ["Elastic constants in GPa (atoms relaxed under strains of about 1%, x along a and y in the plane of a and b): C₁₁ = 380, C₁₂ = 61.5, C₁₃ = 97.1, C₂₂ = 260, C₂₃ = 7.0, C₃₃ = 263, C₄₄ = 127, C₅₅ = 114, C₆₆ = 107.", "A polycrystal, by Hill's mean: bulk modulus 131 GPa, shear modulus 117 GPa, Young's modulus 271 GPa, Poisson's ratio 0.16."]}, "run_times": {"this_calculation": ["Our DFT code, revPBE relaxation in a fixed cell for the elastic constants, 7 runs (8 atoms, 300 k-points): from 5 s (3 steps) to 10 s (6 steps) on 4 vCPUs (AMD EPYC), summing to 61 s."]}}